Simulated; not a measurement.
{"formula": "SrPtGe", "space_group": "I4_1md", "property": "Bader charges", "method": {"name": "r²SCAN, with Bader's analysis of the density", "program": "our DFT code", "known_error": "In our tests on over 100 crystals, our DFT code's and VASP's mean charges of an element differed by 0.01 e in the median, and by about 0.3 e at most, in perchlorates, where our DFT code's match a calculation with all the electrons."}, "notes": ["A Bader charge is not an oxidation state: in a salt it's usually smaller, and in an alloy it also counts how the atoms share the space.", "Our own script averages the atoms' charges, and gives any maximum of the density on a bond between two like atoms of a non-metal or metalloid to those atoms.", "Electrons between the atoms, as in an electride, count as an atom's unless the density has a maximum there.", "The values leave out spin–orbit coupling."], "structure": {"cell": {"a": 4.482, "c": 14.186}, "sites": [["Sr", "4a", 0, 0, 0], ["Pt", "4a", 0, 0, 0.4104], ["Ge", "4a", 0, 0, 0.583]], "relaxed_in": "r²SCAN", "starting_structure": "a calculated one from the Alexandria database"}, "values": {"mean_charges_e": {"Sr": 1.43, "Pt": -1.27, "Ge": -0.15}, "mean_basin_volumes_Å3": {"Sr": 18.7, "Pt": 29.9, "Ge": 22.7}}, "ground_state": {"method": "r²SCAN", "program": "our DFT code", "energy_above_hull_meV_per_atom": 47, "magnetic_order": "none"}, "notes_on_the_results": {"notes": ["The remaining notes are on the crystal's structure and ground state.", "The crystal lies 47 meV per atom above another structure of this formula, one from the Materials Project in space group P2_13."]}, "run_times": {"this_property": ["Our DFT code, r²SCAN single point with Bader charges (6 atoms, 800 k-points): 20 s on 4 vCPUs (AMD EPYC)."]}}